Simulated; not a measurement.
{"formula": "Ba3Pt2O9", "space_group": "R-3c", "property": "Bader charges", "method": {"name": "r²SCAN, with Bader's analysis of the density", "program": "our DFT code", "known_error": "In our tests on over 100 crystals, our DFT code's and VASP's mean charges of an element differed by 0.01 e in the median, and by about 0.3 e at most, in perchlorates, where our DFT code's match a calculation with all the electrons."}, "notes": ["Sites are numbered by element in the order of the structure's list, and are given only where an element's atoms differ by 0.05 e or more.", "A Bader charge is not an oxidation state: in a salt it's usually smaller, and in an alloy it also counts how the atoms share the space.", "Our own script averages the atoms' charges, and gives any maximum of the density on a bond between two like atoms of a non-metal or metalloid to those atoms.", "Electrons between the atoms, as in an electride, count as an atom's unless the density has a maximum there.", "The values leave out spin–orbit coupling.", "The remaining notes are on the crystal's structure and ground state.", "Without a U, r²SCAN can turn an insulating oxide or halide with moments into a metal.", "The magnetic orders were compared without spin–orbit coupling, which is strong on Pt, and can change which is lowest.", "r²SCAN can give a metal moments that are too large, or that the real one lacks, and can choose the wrong order."], "caution": "The crystal's structure or ground state is in some doubt; see the notes after the results.", "structure": {"cell": {"a": 10.061, "c": 13.856}, "sites": [["Ba", "18e", 0.3379, 0, 0.25], ["Pt", "12c", 0, 0, 0.1506], ["O", "18e", 0.8494, 0, 0.25], ["O", "36f", 0.0019, 0.1648, 0.4173]], "relaxed_in": "r²SCAN", "starting_structure": "a calculated one from the Alexandria database"}, "values": {"mean_charges_e": {"Ba": 1.64, "Pt": 1.82, "O": -0.95}, "charges_of_unlike_sites_e": {"O1": -1.04, "O2": -0.91}, "mean_basin_volumes_Å3": {"Ba": 22.2, "Pt": 11.3, "O": 12.6}}, "ground_state": {"method": "r²SCAN", "program": "our DFT code", "energy_above_hull_meV_per_atom": 68, "magnetic_order": "ferromagnetic"}, "notes_on_the_results": {"notes": ["The remaining notes are on the crystal's structure and ground state.", "Spin–orbit coupling takes the ground state's density of states at the Fermi level from 0.29 to 0.46 per eV per atom.", "By the formula's charges, its Pt has four 5d electrons, and in an octahedron spin–orbit coupling usually leaves such an ion with no moment (J = 0). So the real crystal may well have no moments on Pt, and no order of them. In our tests K₂OsBr₆ and Ba₂YIrO₆ kept their moments even with the coupling, though both are really non-magnetic (Warzanowski et al., doi:10.1103/PhysRevB.108.125120, 2023; and Hammerath et al., arXiv:1707.06027, 2017)."]}, "run_times": {"this_property": ["Our DFT code, r²SCAN single point with Bader charges (28 atoms, 256 k-points, spin-polarised): 57 s on 16 vCPUs (AMD EPYC)."]}}